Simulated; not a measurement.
{"material": "amorphous SiO₂/largely crystalline HfO₂ with an oxide layer of 50% B and 50% Sc", "family": "dipole layers between amorphous silica and largely crystalline hafnia", "design": {"dopant": "B", "codopant": "Sc", "share": 50}, "added_cations_1e14_per_cm2": {"B": 3.63, "Sc": 3.63}, "method": "Learned potentials made this structure. NEP89 quenched the two films, and PET-MAD relaxed them, and then, with every mass set to 25 u, melted the middle of the stack at 5000 K, held it at 3200 K for 4.5 ps, cooled it to 1400 K in 9 ps and then to 100 K, and relaxed it. r²SCAN at 500 eV (PAW, Γ point, dipole correction) then relaxed it for up to 12 steps, towards 0.12 eV/Å. Atoms tagged 0 stayed where the potentials put them, and those tagged 2 moved as one body. The undoped stacks' and crystalline oxides' values were calculated beforehand in the DFT code, with the same PAW files. A threshold shift is the vacuum step of a blank, which is the same stack with a layer of HfO₂, less this stack's.", "check_against_measurements": "This method missed its check: for six elements, differences between mean shifts were 0.32 V off, where 0.25 was allowed and predicting no change gives 0.44. That supports a large change's direction, and not its size. The other quantities are unchecked. No measured shift was compared for B. Measured with Sc alone, in other stacks: −0.05 V for a whole film of its oxide, with fixed charge taken out (Adachi et al., ECS Transactions 11(4), 157, 2007).", "limits": "There is no silicon channel, gate metal or fixed charge, and the layer was put at the interface by hand. The potentials have no explicit long-range electrostatics. PET-MAD's energies favour large dipoles more than r²SCAN's do, so it probably exaggerates differences between layers. The slab's free faces can set its gap. The melt's height is fixed by an assumed volume for each oxide, which the added thickness mostly repeats.", "note": "This is one small glass. Its step scatters from glass to glass by 0.6 to 1.2 V, depending on the layer, so only the mean of many is a prediction. A state's shares are as the DFT code divides it among the atoms, and another division would give other shares.", "zero_of_the_shifts": "The blank only adds HfO₂ to HfO₂, which should shift nothing, yet its vacuum step lies 0.26 ± 0.05 V from that of the stack with no layer, for an unknown cause. So the zero of these shifts is unsure by about that much, and those from the blank were mostly more negative than the measured ones. This layer's mean shift is negative from the blank and positive from the stack with no layer, so the calculation doesn't show which way it moves a threshold.", "threshold_shift_of_all_cells_V": {"mean": -0.208, "standard_error": 0.075, "cells": 126, "mean_from_the_stack_with_no_layer": 0.061}, "r2SCAN": {"vacuum_step_hafnia_less_silica_eV": -1.872, "slab_gap_eV": 3.792, "highest_filled_state_shares": {"Si": 0.02, "O": 0.94, "Hf": 0.02, "B": 0.0, "Sc": 0.02}, "lowest_empty_state_shares": {"Si": 0.0, "O": 0.4, "Hf": 0.59, "B": 0.0, "Sc": 0.0}, "threshold_shift_V": 0.631, "largest_force_left_eV_per_angstrom": 0.068, "dopants": {"B": {"effective_coordination_number": 2.97, "oxygen_bond_angstrom": 1.377, "share_of_its_oxygens_on_Si": 0.42, "share_of_its_oxygens_on_Hf": 0.5}, "Sc": {"effective_coordination_number": 4.78, "oxygen_bond_angstrom": 2.065, "share_of_its_oxygens_on_Si": 0.56, "share_of_its_oxygens_on_Hf": 0.38}}, "Si_O_Si_bridges": 40, "oxygens_on_one_Si": 16, "O_O_bonds": 0}, "structure_from_the_learned_potentials": {"cell_angstrom": [10.5, 10.5, 29.0], "elements": "Si Si O O O O Si Si O Si Si Si O O Si O O O O O Si Si Si O Si Si O O Si Si O Si O O O O O Si Si O O O O O O O O O O O Si O Si O O O Si O O O Si O O O O O O O O Si Si O O O O O Hf Hf Hf O O O Hf O O O O O Hf O Hf O Hf O O O O Hf O O Hf O Hf Hf Hf O O Hf Hf O Hf O O O O O Hf O O O O O Hf Hf Hf O Hf O Hf O O O O O O Hf O O O O O Hf O Hf O O O O B B O O Sc O O Sc Sc O B B Sc O O O", "tags": "11101110100010000010101010011111000100001110011001001010010111100110010111211111121212222121212112221222111211222212111221212112221111222222112111111111111111111111", "positions_angstrom": [[3.007, 8.634, 12.978], [8.077, 1.122, 9.377], [1.918, 5.628, 9.767], [2.651, 1.291, 7.408], [2.3, 7.198, 13.278], [5.634, 9.575, 16.256], [2.42, 6.002, 14.355], [8.625, 1.405, 6.299], [9.374, 0.756, 10.249], [2.862, 2.906, 7.339], [1.826, 6.92, 8.692], [10.411, 3.842, 6.249], [3.714, 5.113, 13.895], [6.499, 3.457, 7.572], [7.624, 4.631, 7.616], [4.256, 3.054, 6.418], [7.015, 5.874, 6.792], [8.949, 10.359, 5.876], [2.452, 6.342, 15.923], [7.37, 8.236, 5.751], [9.645, 0.45, 11.809], [3.783, 0.12, 7.446], [2.456, 4.111, 10.146], [3.461, 9.398, 6.415], [8.375, 8.32, 11.796], [7.291, 8.768, 8.957], [8.755, 1.414, 7.942], [3.164, 7.953, 17.959], [8.377, 6.377, 15.188], [7.867, 4.016, 10.529], [6.246, 0.713, 14.277], [3.651, 3.786, 12.984], [2.096, 7.242, 5.546], [6.136, 8.044, 8.067], [7.091, 1.838, 5.813], [1.453, 2.86, 10.575], [9.135, 4.276, 7.162], [0.604, 6.722, 6.033], [6.324, 7.329, 6.603], [3.176, 3.6, 8.797], [1.997, 9.769, 13.456], [8.629, 5.185, 14.05], [7.476, 2.484, 10.089], [7.843, 4.937, 9.18], [9.776, 2.42, 5.667], [7.654, 8.087, 10.344], [0.625, 1.187, 12.096], [1.421, 3.504, 6.832], [3.222, 7.095, 7.868], [8.893, 6.836, 12.161], [3.409, 7.758, 6.39], [8.639, 8.682, 7.998], [5.061, 1.746, 14.673], [4.869, 7.239, 5.882], [1.659, 8.359, 9.463], [10.0, 7.893, 5.768], [8.78, 8.806, 6.349], [3.333, 8.918, 11.392], [7.026, 10.352, 9.205], [7.03, 4.799, 11.74], [8.472, 5.305, 12.442], [3.603, 1.007, 14.924], [8.66, 1.208, 12.786], [5.224, 0.85, 7.222], [3.758, 9.966, 8.907], [9.563, 7.544, 15.322], [3.496, 4.157, 11.41], [0.204, 5.249, 5.412], [0.657, 6.54, 7.65], [2.66, 9.539, 10.038], [5.748, 2.313, 6.7], [9.275, 4.252, 11.416], [8.461, 2.414, 16.204], [6.014, 2.445, 19.745], [7.743, 2.512, 23.582], [8.615, 8.197, 18.16], [7.247, 6.377, 18.161], [10.467, 2.576, 16.816], [2.167, 6.149, 17.9], [1.12, 5.0, 14.148], [4.274, 8.718, 14.014], [2.493, 6.017, 23.576], [9.977, 7.656, 19.439], [10.184, 2.515, 23.525], [3.557, 6.034, 19.475], [7.745, 6.011, 23.577], [2.486, 9.516, 23.58], [10.138, 7.768, 21.568], [8.889, 7.764, 23.155], [7.935, 9.974, 16.145], [6.302, 9.512, 22.055], [10.295, 0.596, 17.749], [8.89, 0.761, 23.157], [0.844, 5.983, 19.79], [7.415, 4.258, 21.765], [8.261, 5.618, 16.62], [8.772, 5.92, 19.534], [3.636, 0.763, 23.155], [4.888, 0.762, 21.57], [7.418, 0.76, 21.769], [6.919, 2.64, 17.502], [4.889, 7.761, 21.568], [3.636, 7.765, 23.152], [3.639, 4.264, 23.157], [9.768, 1.055, 19.562], [5.987, 9.505, 19.972], [6.99, 7.126, 14.894], [1.053, 6.017, 22.049], [4.654, 7.841, 19.464], [6.056, 6.042, 19.982], [6.303, 6.011, 22.054], [7.416, 7.763, 21.767], [4.888, 4.262, 21.572], [10.14, 0.763, 21.569], [0.43, 9.608, 19.852], [10.185, 6.016, 23.522], [9.965, 9.154, 16.349], [3.565, 2.437, 19.141], [3.147, 4.254, 17.854], [2.166, 7.767, 21.761], [2.168, 0.766, 21.764], [0.692, 7.84, 17.866], [6.302, 2.509, 22.055], [4.74, 4.332, 19.406], [1.05, 9.516, 22.05], [8.791, 2.725, 18.801], [4.846, 0.595, 19.372], [10.18, 9.516, 23.524], [1.053, 2.515, 22.052], [2.491, 2.516, 23.581], [5.582, 2.503, 16.036], [7.308, 8.99, 12.758], [0.315, 4.387, 17.652], [9.68, 9.32, 11.838], [4.927, 9.512, 23.522], [8.89, 4.26, 23.152], [4.933, 2.512, 23.529], [4.935, 6.016, 23.528], [7.738, 9.512, 23.588], [2.167, 4.265, 21.765], [1.624, 9.676, 16.313], [10.003, 4.354, 19.463], [10.139, 4.261, 21.567], [2.054, 9.584, 18.37], [4.824, 2.775, 13.403], [2.235, 2.991, 13.45], [6.593, 0.596, 17.861], [6.193, 4.471, 17.996], [1.232, 3.663, 14.146], [2.818, 2.91, 18.061], [0.451, 2.813, 14.884], [1.906, 2.239, 17.332], [6.275, 8.846, 14.365], [5.79, 7.577, 17.896], [1.939, 0.488, 10.289], [3.64, 9.726, 15.861], [8.245, 1.026, 14.646], [0.57, 2.473, 19.928], [6.715, 10.166, 16.804], [1.368, 1.54, 10.943], [1.461, 0.873, 14.246], [3.386, 9.579, 19.936], [3.711, 0.127, 17.726], [10.14, 0.197, 15.001]]}, "structure_after_r2SCAN": {"cell_angstrom": [10.5, 10.5, 29.0], "elements": "Si Si O O O O Si Si O Si Si Si O O Si O O O O O Si Si Si O Si Si O O Si Si O Si O O O O O Si Si O O O O O O O O O O O Si O Si O O O Si O O O Si O O O O O O O O Si Si O O O O O Hf Hf Hf O O O Hf O O O O O Hf O Hf O Hf O O O O Hf O O Hf O Hf Hf Hf O O Hf Hf O Hf O O O O O Hf O O O O O Hf Hf Hf O Hf O Hf O O O O O O Hf O O O O O Hf O Hf O O O O B B O O Sc O O Sc Sc O B B Sc O O O", "tags": "11101110100010000010101010011111000100001110011001001010010111100110010111211111121212222121212112221222111211222212111221212112221111222222112111111111111111111111", "positions_angstrom": [[2.735, 8.492, 12.848], [8.067, 1.105, 9.351], [1.868, 5.62, 9.74], [2.651, 1.291, 7.408], [2.049, 7.022, 13.013], [5.279, 9.485, 16.145], [2.032, 5.882, 14.157], [8.625, 1.405, 6.299], [9.392, 0.671, 10.143], [2.862, 2.906, 7.339], [1.826, 6.92, 8.692], [10.411, 3.842, 6.249], [3.378, 4.974, 13.932], [6.499, 3.457, 7.572], [7.624, 4.631, 7.616], [4.256, 3.054, 6.418], [7.015, 5.874, 6.792], [8.949, 10.359, 5.876], [1.88, 6.314, 15.694], [7.37, 8.236, 5.751], [9.542, 0.409, 11.719], [3.783, 0.12, 7.446], [2.358, 4.089, 10.101], [3.461, 9.398, 6.415], [8.283, 8.299, 11.854], [7.291, 8.768, 8.957], [8.755, 1.414, 7.942], [2.432, 7.886, 17.753], [7.964, 6.23, 15.135], [7.804, 3.982, 10.495], [5.851, 0.51, 14.052], [3.38, 3.688, 12.959], [2.096, 7.242, 5.546], [6.136, 8.044, 8.067], [7.091, 1.838, 5.813], [1.329, 2.835, 10.478], [9.135, 4.276, 7.162], [0.604, 6.722, 6.033], [6.324, 7.329, 6.603], [3.176, 3.6, 8.797], [1.658, 9.568, 13.305], [8.279, 5.063, 14.014], [7.457, 2.455, 10.049], [7.843, 4.937, 9.18], [9.776, 2.42, 5.667], [7.56, 8.13, 10.395], [0.494, 1.166, 12.027], [1.421, 3.504, 6.832], [3.222, 7.095, 7.868], [8.742, 6.789, 12.19], [3.409, 7.758, 6.39], [8.639, 8.682, 7.998], [4.669, 1.516, 14.494], [4.869, 7.239, 5.882], [1.618, 8.376, 9.412], [10.0, 7.893, 5.768], [8.78, 8.806, 6.349], [3.256, 8.879, 11.345], [7.026, 10.352, 9.205], [6.893, 4.76, 11.646], [8.296, 5.256, 12.413], [3.252, 0.736, 14.732], [8.424, 1.203, 12.517], [5.224, 0.85, 7.222], [3.758, 9.966, 8.907], [9.121, 7.407, 15.167], [3.321, 4.137, 11.412], [0.204, 5.249, 5.412], [0.657, 6.54, 7.65], [2.62, 9.543, 9.996], [5.748, 2.313, 6.7], [9.165, 4.222, 11.44], [7.972, 2.252, 15.887], [5.392, 2.351, 19.527], [7.02, 2.41, 23.309], [7.745, 8.055, 18.134], [6.569, 6.296, 17.926], [9.947, 2.483, 16.51], [1.514, 6.015, 17.655], [0.77, 4.866, 13.836], [3.953, 8.516, 13.944], [1.77, 5.915, 23.303], [9.272, 7.56, 19.18], [9.462, 2.413, 23.252], [2.879, 5.905, 19.197], [7.022, 5.909, 23.304], [1.763, 9.414, 23.307], [9.416, 7.666, 21.296], [8.166, 7.662, 22.882], [7.564, 9.853, 15.954], [5.58, 9.41, 21.782], [9.816, 0.453, 17.485], [8.167, 0.659, 22.884], [0.179, 5.906, 19.491], [6.693, 4.157, 21.493], [7.834, 5.468, 16.564], [8.11, 5.763, 19.308], [2.914, 0.661, 22.882], [4.166, 0.66, 21.298], [6.695, 0.658, 21.496], [6.454, 2.549, 17.244], [4.166, 7.659, 21.295], [2.914, 7.663, 22.879], [2.916, 4.162, 22.884], [9.156, 0.922, 19.271], [5.307, 9.369, 19.69], [6.546, 6.949, 14.889], [0.33, 5.915, 21.776], [3.948, 7.739, 19.185], [5.373, 5.955, 19.707], [5.58, 5.909, 21.781], [6.694, 7.661, 21.494], [4.166, 4.16, 21.299], [9.417, 0.661, 21.296], [-0.234, 9.523, 19.619], [9.463, 5.914, 23.249], [9.58, 9.112, 16.002], [2.963, 2.338, 18.876], [2.557, 4.134, 17.543], [1.444, 7.665, 21.488], [1.445, 0.664, 21.491], [-0.023, 7.87, 17.6], [5.579, 2.407, 21.782], [4.12, 4.218, 19.106], [0.327, 9.415, 21.777], [8.237, 2.626, 18.493], [4.266, 0.514, 19.132], [9.458, 9.415, 23.252], [0.331, 2.413, 21.779], [1.769, 2.414, 23.308], [5.092, 2.271, 15.87], [7.309, 8.97, 12.932], [-0.198, 4.272, 17.384], [9.588, 9.288, 11.841], [4.205, 9.41, 23.25], [8.167, 4.158, 22.88], [4.211, 2.41, 23.256], [4.212, 5.914, 23.255], [7.015, 9.41, 23.315], [1.445, 4.163, 21.493], [1.195, 9.632, 16.031], [9.374, 4.261, 19.175], [9.417, 4.159, 21.294], [1.416, 9.59, 18.127], [4.526, 2.628, 13.297], [1.979, 2.86, 13.375], [6.272, 0.509, 17.709], [5.607, 4.328, 17.743], [0.892, 3.528, 13.921], [2.245, 2.786, 17.772], [0.062, 2.707, 14.632], [1.372, 2.061, 17.049], [5.95, 8.702, 14.302], [4.987, 7.352, 17.578], [1.896, 0.48, 10.276], [3.255, 9.444, 15.766], [7.839, 0.839, 14.299], [-0.062, 2.35, 19.663], [6.372, 10.074, 16.666], [1.263, 1.52, 10.88], [1.207, 0.702, 14.148], [2.7, 9.543, 19.683], [3.22, -0.002, 17.497], [9.758, 0.117, 14.685]]}, "run_times": ["melt and quench of 2 cells with the learned potential PET-MAD, 64 runs (164 atoms): 2,344 to 6,112 s each on 4 vCPUs (AMD EPYC, Intel Xeon).", "r²SCAN relaxation, 128 runs (164 atoms): 100 to 1,274 s each on 16 vCPUs (AMD EPYC, Intel Xeon).", "HSE06 single point, 4 runs (164 atoms): 484 to 896 s each on 16 vCPUs (AMD EPYC, Intel Xeon)."]}